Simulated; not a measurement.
{"formula": "La2CuGe2", "space_group": "C2/m", "property": "plasma frequency and Fermi velocity", "method": {"name": "r²SCAN", "program": "The DFT code and BoltzTraP2 26.3.1", "known_error": "In our tests on 28 metals, its plasma frequencies missed the measured ones by 13% in the median and were mostly too high, most of all in the magnets Fe and FeSn, at 1.7 and 2.6 times the measured."}, "notes": ["The sums over the Fermi surface are at 300 K, without spin–orbit coupling. The plasma frequency is Drude's, unscreened. All electrons are taken to have one mean free path λ, which isn't calculated. Correlations that make electrons heavier are left out.", "These are the figures of the magnetic order that is given, and can change much with that order."], "caution": "Some of these results are doubtful; see the notes after them.", "values": {"plasma_frequency_eV": 1.32, "rms_fermi_velocity_1e5_m_per_s": 2.8, "resistivity_times_mean_free_path_1e-16_ohm_m2": 89.6, "lowest_plasma_frequency_eV": 0.98, "highest_plasma_frequency_eV": 1.57, "resistivity_times_mean_free_path_along_best_axis_1e-16_ohm_m2": 73.3, "resistivity_times_mean_free_path_along_worst_axis_1e-16_ohm_m2": 126}, "structure": {"cell": {"a": 11.305, "b": 4.367, "c": 11.028, "beta": 118.62}, "sites": [["La", "4i", 0.1093, 0, 0.4112], ["La", "4i", 0.2896, 0, 0.8502], ["Cu", "4i", 0.4472, 0, 0.1866], ["Ge", "4i", 0.0418, 0, 0.9126], ["Ge", "4i", 0.3899, 0, 0.3808]], "relaxed_in": "r²SCAN", "starting_structure": "a calculated one from the Alexandria database"}, "ground_state": {"method": "r²SCAN", "program": "dft", "energy_above_hull_meV_per_atom": 46, "magnetic_order": "antiferromagnetic"}, "notes_on_the_results": {"notes": ["The plasma frequency is 1.57 eV along b, 1.35 at 8° from the normal to the ab plane and 0.98 at 8° from a, with a root mean square of 1.32. On their own k-mesh, these sums have 0.20 states per eV and atom at the Fermi level.", "The resistivity times λ is 73.3 × 10⁻¹⁶ Ω m² along b, 84.0 at 13° from the normal to the ab plane and 126 at 13° from a, with a harmonic mean of 89.6.", "These figures aren't quite converged: between the two densest k-meshes that were used, the lowest, the middle and the highest plasma frequency differ by 0.02, 0.06 and 0.07 eV, and their root mean square by 4%.", "A check of the slopes at some points suggests that the interpolation makes the plasma frequency about 4% too low.", "In this method it has few carriers, whose number rests on a slight overlap of the bands, so these figures are only rough.", "The remaining notes are on the crystal's structure and ground state.", "DFT often gives a metal weak moments that the real one lacks, so this one's may not be real."]}, "run_times": {"this_property": ["r²SCAN single point with band energies, 33 runs (20 atoms, 256 k-points, spin-polarised): from 2.1 min (bands at 60 k-points) to 6.0 min (bands at 405 k-points) on 16 vCPUs, summing to 2.6 h.", "BoltzTraP2, band interpolation and Boltzmann transport, 5 runs (20 atoms, 16 bands): from 3 s (125 irreducible k-points) to 24 s (2,430 irreducible k-points) on 4 vCPUs, summing to 39 s.", "BoltzTraP2, band interpolation and Boltzmann transport (20 atoms, 16 bands, 7,046 irreducible k-points): 3.4 min on 32 vCPUs (AMD EPYC).", "Together these used 43 vCPU-hours."]}}